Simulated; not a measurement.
{"series": "Reduction of V(V) with n × chloride, at a net charge of +1, to V(IV), with a proton for each electron", "what_changes": "the number of ligands, n", "about": "These values are gathered from the members' own records, and the series may have further members that aren't given here. A pair of members is compared in the methods that have both. The methods disagree on it if two put it in opposite orders, each by more than any stated margin, and it's otherwise too close to tell if one is within that margin. Signs are counted likewise. A percentage is null where the mean size is within the margin. Agreement between methods doesn't show that they're right.", "quantities": [{"quantity": "standard potential against the hydrogen electrode, in V, with 12 outer waters", "methods_and_checks": ["Single points in def2-TZVPD and SMD water, with any CCSD(T) in a local approximation (DLPNO) and near its basis limit, on B3LYP-D4's structures and vibrations of the lowest forms that a learned potential proposed, at 25 °C. Any CCSD(T) has ωB97M-V's outer waters. All methods share their arrangements, which scatter by about 6 kJ/mol a solute, so small differences between members may be chance. Against 76 potentials that were measured, or follow from measured constants, ωB97M-V's values with 12 outer waters were 0.20 V off on average (34% of their mean size), with a mean error of +0.12. The other methods' average misses were: PBE0-D3(BJ) 0.19, r²SCAN-D4 0.31, CCSD(T) 0.08 (on 12). Between like-charged cases that differ only in the ion or the ligand, the 104 changes were off by 35% of their measured mean size, and 96% of the 83 of 0.2 V or more had the right sign. Within one oxidation state, the 46 changes were off by 14% of their measured mean size, and 100% of the 35 of 0.2 V or more had the right sign. The check of ωB97M-V, whose marks were 0.3 V, 50% and 85%, was passed."], "members": [{"member": "n = 1", "note": "[VOCl(OH)(H₂O)₃]⁺ + H⁺ + e⁻ ⇌ [VOCl(H₂O)₄]⁺.", "ωB97M-V": 1.58, "PBE0-D3(BJ)": 1.4, "r²SCAN-D4": 0.77}, {"member": "n = 2", "note": "[VOCl₂(H₂O)₃]⁺ + H⁺ + e⁻ ⇌ [VCl₂(OH)(H₂O)₃]⁺.", "ωB97M-V": 1.27, "PBE0-D3(BJ)": 1.2, "r²SCAN-D4": 0.64}], "agreement": {"margin": 0.05, "all methods": {"on_each_member's_sign": {"agree": 2, "disagree": 0}, "on_each_pair's_order": {"agree": 1, "disagree": 0}}, "PBE0-D3(BJ) against ωB97M-V": {"on_each_member's_sign": {"agree": 2, "disagree": 0}, "on_each_pair's_order": {"agree": 1, "disagree": 0}, "mean_difference": -0.125, "mean_absolute_difference_as_percent_of_the_mean_size": 8.8, "mean_absolute_difference_in_changes_between_members_as_percent_of_their_mean_size": 35.5}, "r²SCAN-D4 against ωB97M-V": {"on_each_member's_sign": {"agree": 2, "disagree": 0}, "on_each_pair's_order": {"agree": 1, "disagree": 0}, "mean_difference": -0.72, "mean_absolute_difference_as_percent_of_the_mean_size": 50.5, "mean_absolute_difference_in_changes_between_members_as_percent_of_their_mean_size": 58.1}}}, {"quantity": "standard potential against the hydrogen electrode, in V, with no outer waters", "methods_and_checks": ["Single points in def2-TZVPD and SMD water, with any CCSD(T) in a local approximation (DLPNO) and near its basis limit, on B3LYP-D4's structures and vibrations of the lowest forms that a learned potential proposed, at 25 °C. Each species' form was chosen by ωB97M-V, allowing for outer waters, and so needn't be its lowest without them, or in another method. Against 76 potentials that were measured, or follow from measured constants, ωB97M-V's values with no outer waters were 0.47 V off on average (83% of their mean size), with a mean error of +0.43. The other methods' average misses were: PBE0-D3(BJ) 0.36, r²SCAN-D4 0.27, LC-ωPBE-D3(BJ) 0.44, CCSD(T) 0.29 (on 12). Between like-charged cases that differ only in the ion or the ligand, the 104 changes were off by 29% of their measured mean size, and 99% of the 83 of 0.2 V or more had the right sign. Within one oxidation state, the 46 changes were off by 18% of their measured mean size, and 100% of the 35 of 0.2 V or more had the right sign. The check of ωB97M-V, whose marks were 0.3 V, 50% and 85%, was missed."], "members": [{"member": "n = 1", "note": "[VOCl(OH)(H₂O)₃]⁺ + H⁺ + e⁻ ⇌ [VOCl(H₂O)₄]⁺.", "ωB97M-V": 1.65, "PBE0-D3(BJ)": 1.46, "r²SCAN-D4": 0.85, "LC-ωPBE-D3(BJ)": 1.67}, {"member": "n = 2", "note": "[VOCl₂(H₂O)₃]⁺ + H⁺ + e⁻ ⇌ [VCl₂(OH)(H₂O)₃]⁺.", "ωB97M-V": 1.18, "PBE0-D3(BJ)": 1.06, "r²SCAN-D4": 0.53, "LC-ωPBE-D3(BJ)": 1.19}], "agreement": {"margin": 0.05, "all methods": {"on_each_member's_sign": {"agree": 2, "disagree": 0}, "on_each_pair's_order": {"agree": 1, "disagree": 0}}, "PBE0-D3(BJ) against ωB97M-V": {"on_each_member's_sign": {"agree": 2, "disagree": 0}, "on_each_pair's_order": {"agree": 1, "disagree": 0}, "mean_difference": -0.155, "mean_absolute_difference_as_percent_of_the_mean_size": 11.0, "mean_absolute_difference_in_changes_between_members_as_percent_of_their_mean_size": 14.9}, "r²SCAN-D4 against ωB97M-V": {"on_each_member's_sign": {"agree": 2, "disagree": 0}, "on_each_pair's_order": {"agree": 1, "disagree": 0}, "mean_difference": -0.725, "mean_absolute_difference_as_percent_of_the_mean_size": 51.2, "mean_absolute_difference_in_changes_between_members_as_percent_of_their_mean_size": 31.9}, "LC-ωPBE-D3(BJ) against ωB97M-V": {"on_each_member's_sign": {"agree": 2, "disagree": 0}, "on_each_pair's_order": {"agree": 1, "disagree": 0}, "mean_difference": 0.015, "mean_absolute_difference_as_percent_of_the_mean_size": 1.1, "mean_absolute_difference_in_changes_between_members_as_percent_of_their_mean_size": 2.1}}}]}